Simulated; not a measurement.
{"formula": "Y3RuAl3Si2", "space_group": "P-62m", "property": "electric field gradients and quadrupole couplings", "method": {"name": "r²SCAN", "program": "dft", "known_error": "In our tests on 74 crystals, 83 quadrupole couplings of various elements lay typically 10% from the measured ones, and within 25% four times in five, though small ones can be far off."}, "notes": ["The gradients are for atoms at rest. Vzz is the tensor's principal value of largest size. A coupling is the size of eQVzz/h, for the isotope's tabulated quadrupole moment Q (Stone, IAEA, INDC(NDS)-0833, 2021)."], "caution": "Some of these results are doubtful; see the notes after them.", "structure": {"cell": {"a": 6.894, "c": 4.247}, "sites": [["Y", "3f", 0.42, 0, 0], ["Ru", "1a", 0, 0, 0], ["Al", "3g", 0.7712, 0, 0.5], ["Si", "2d", "1/3", "2/3", 0.5]], "relaxed_in": "r²SCAN", "starting_structure": "a calculated one from the Alexandria database"}, "values": {"sites": {"Y": {"Vzz_1e21_V_per_m2": 2.84, "asymmetry": 0.49}, "Ru": {"Vzz_1e21_V_per_m2": 0.96, "asymmetry": 0.0, "isotope": "101Ru", "quadrupole_coupling_size_MHz": 10.6, "highest_NQR_line_MHz": 3.19}, "Al": {"Vzz_1e21_V_per_m2": -3.38, "asymmetry": 0.38, "Vzz_axis": "along c", "isotope": "27Al", "quadrupole_coupling_size_MHz": 12.0, "highest_NQR_line_MHz": 3.5}, "Si": {"Vzz_1e21_V_per_m2": -2.93, "asymmetry": 0.0}}}, "ground_state": {"method": "r²SCAN", "program": "dft", "energy_above_hull_meV_per_atom": 0, "magnetic_order": "none"}, "notes_on_the_results": {"notes": ["By Löwdin's projections, Al's p orbital along the axis of Vzz holds 0.92 electrons, and the two across it 0.66 each on average. These counts move charge from anions to cations, so they compare only between sites with like neighbours, and to about 0.03 electron. In our tests such counts followed large changes of a gradient, but not always those of about 10%.", "At Y, Ru and Si, a coarser mesh of k-points may change the gradient by up to a quarter, or by 0.04 × 10²¹ V/m² where it is small."]}, "run_times": {"this_property": ["r²SCAN single point with electric field gradients (9 atoms, 2,736 k-points): 11 s on 16 vCPUs (AMD EPYC).", "r²SCAN single point with electric field gradients (9 atoms, 1,215 k-points): 20 s on 4 vCPUs (AMD EPYC).", "r²SCAN single point (9 atoms, 588 k-points): 30 s on 4 vCPUs (AMD EPYC).", "Together these used 6.3 vCPU-minutes."]}}